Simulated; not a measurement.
{"formula": "Cu8SnS8", "space_group": "P-4m2", "property": "optical response and colour of a metal", "method": {"name": "r²SCAN", "program": "dft", "known_error": "In our tests on 21 metals, its reflectance near 633 nm missed the measured one by 4 percentage points in the median, but by 19 to 28 in copper, TiN and AuAl₂, and in an earlier test by 38 in VN."}, "notes": ["The spectrum is that of independent particles, without local fields or spin–orbit coupling. The free electrons' damping isn't calculated, but taken as 0.1 eV. The transitions between bands are smeared by 0.1 eV, and their lifetimes, which would smooth peaks and dips, are left out.", "A reflectance is a flat surface's at normal incidence, and the colour is that of its mirror reflection in daylight. They and ε are means over polarisations. The film is free-standing and has that mean ε, and the sunlight is AM1.5G. The sphere is far smaller than the wavelength, and a value for a range is a mean over photon energy. The dip is the lowest clear local minimum from 390 to 750 nm, and its place is only rough.", "r²SCAN puts the filled d bands of Cu too high, so any transitions from them begin too low, in a true metal by some tenths of an eV.", "The lowest plasmon is taken as the first energy at which ε₁ rises through zero with an ε₂ under 2, or under 5 if that zero is sharp. The strongest peak of energy loss can lie far higher."], "values": {"unscreened_plasma_energy_of_free_electrons_eV": 2.84, "least_unscreened_plasma_energy_over_polarisations_eV": 2.52, "polarisation_of_plasmon_and_onset": "across c", "lowest_plasmon_eV": 1.69, "interband_onset_eV": null, "width_of_clear_window_above_plasmon_eV": 0.0, "reflectance_percent": {"450 nm": 17, "550 nm": 13, "633 nm": 11, "650 nm": 11}, "permittivity_at_633_nm": {"ε1": 1.7, "ε2": 2.1}, "dip_in_reflectance": {"wavelength_nm": 620, "reflectance_percent": 11}, "interband_ε2": {"0.5 eV": 36, "0.75 eV": 13, "1 eV": 6.4, "1.25 eV": 2.9, "1.5 eV": 1.5, "2 eV": 1.9, "3 eV": 1.9, "5 eV": 6.4}, "colour_CIELAB": {"L*": 44, "a*": -7, "b*": -7, "C*": 10}, "sunlight_absorbed_by_an_opaque_piece_percent": 58, "daylight_through_a_10_nm_film_percent": 77, "width_of_hyperbolic_range_eV": 0.0, "absorption_of_a_small_sphere_in_water_um2_per_um3": {"400 to 700 nm": 13, "700 to 1350 nm": 27}, "mean_interband_ε2_from_800_to_2500_nm": 9.1}, "structure": {"cell": {"a": 7.514, "c": 5.329}, "sites": [["Cu", "1a", 0, 0, 0], ["Cu", "1d", 0, 0, 0.5], ["Cu", "2g", 0, 0.5, 0.4959], ["Cu", "4h", 0.2476, 0.2476, 0], ["Sn", "1c", 0.5, 0.5, 0.5], ["S", "4j", 0.2524, 0, 0.7463], ["S", "4k", 0.2355, 0.5, 0.7638]], "relaxed_in": "r²SCAN", "starting_structure": "a guess, made by putting other elements into another crystal's structure, and relaxing or resizing it with learned potentials"}, "ground_state": {"method": "r²SCAN", "program": "dft", "energy_above_hull_meV_per_atom": 4, "magnetic_order": "none"}, "notes_on_the_results": {"notes": ["The free electrons' plasma energy is 2.84 eV (3.0 across c and 2.5 along c). The plasmon is given for light polarised across c, where the crystal conducts best. With the transitions between bands, the lowest plasmon lies at 1.69 eV, where that polarisation's ε₁ rises through zero and ε₂, with the free electrons' part, is 1.7. By axis, the lowest plasmons are: 1.69 eV across c and 1.67 eV along c.", "Up to 8 eV, the mean ε₂ of the transitions between bands has local peaks of 3.4 at 2.6 eV and 8.2 at 5.8 eV. For light polarised across c, the ε₂ of the transitions between bands is already over 1 at 0.3 eV, the lowest energy that is looked at, so no onset is given. It is over 1 at the plasmon, so no clear window, in which it would stay under 1, opens there.", "Between 0.5 and 5 eV, a small sphere of it in water absorbs with its most prominent peak at 1.46 eV, where its cross-section for each volume is 83 μm² per μm³ and ε is −3.4 + 1.7i for the polarisation that absorbs most. The sphere's plasmon needs ε₁ near −3.5 and a small ε₂."]}, "run_times": {"this_property": ["r²SCAN single point with independent-particle optics (17 atoms, 200 k-points, 100-point k-mesh for the optics, 198 bands, k·p interpolation between the k-points): 1.9 min on 4 vCPUs (AMD EPYC)."]}}